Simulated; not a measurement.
{"material": "amorphous Hf₂Si₂O₅N₂", "defect": "O in place of N", "method": "These results are calculated by density functional theory, in the hybrid HSE06 unless a key names another functional. The film is modelled by 6 periodic cells, with no surface, which were chosen from 12 for a low energy, a wide gap and few dangling bonds. First the learned potential PET-MAD-S 1.6 quenched them from the melt at about 70 K/ps, with springs to keep hot anions from pairing. r²SCAN then aged each by keeping whichever of over 100 local disturbances lowered it, and r²SCAN+rVV10 relaxed it to zero stress. Plain r²SCAN then relaxed its atoms once more. Each site is a random N atom of a cell. The film only relaxes about the defect, and isn't melted or annealed with it, so an impurity that was there during growth may be bonded otherwise. Our plane-wave PAW DFT code relaxed each charge at fixed volume and spin, first in r²SCAN (500 eV) from distorted starts and from the neighbouring charges' structures, and then in HSE06 (450 eV) from the best of those, at Γ. Spin–orbit coupling and zero-point motion are left out. Charged cells have Kumagai and Oba's correction, and vertical levels that of Gake et al., both in our own code, with the film's dielectric constants from perturbation theory in r²SCAN, at Γ in one to three of its cells.", "known_error": "In our tests, mostly on vacancies, H and main-group guests in oxides and nitrides, a site's thermodynamic level in HSE06 moved by 0.05 eV in VASP at the same structures (root mean square), by 0.2 in a cell four times as large, and by 0.2 with 60% more starts, which moved a mean of six sites by 0.1. Most hardly moved, and a few by 1 eV or more. Those starts moved HSE06's vertical levels by 0.4 eV, and formation energies in both HSE06 and r²SCAN by 0.2, apart from two sites in Si₃N₄. Where we compared them, HSE06's gaps of such cells lay from about 1.5 eV under measured ones (SiO₂ and AlN) to about 1 over (Nb₂O₅), so whether a level near an edge is in a real film's gap isn't settled.", "check_against_measurements": "We found no measured level of an identified defect in an amorphous nitride. In HSE06, eleven vertical levels in amorphous oxides were 0.9 eV from measured absorption, photoemission and detrapping energies (root mean square), which misses our bar of 0.6, though an absorption also has the attraction that these leave out. The error in a change was 1.2 eV, against 2.1 for predicting none. HSE06's thermodynamic levels in two silicate glasses failed against redox potentials in melts: under 80% of pairs were in order, and changes were worse than predicting none. A melt compensates each charge and these cells don't, and the errors follow the defect's charge, by about 1 eV for each unit.", "definitions": "A level is the Fermi level at which two relaxed charges are equal in energy, whatever barrier lies between them. A vertical level keeps the atoms of its first charge, and has no attraction between electron and hole. Each method's edges are its own highest filled and lowest empty levels of the same cell with nothing added. They can be tail states, and they and the film's own traps can lie on the miscoordinated atoms that a fast quench leaves. U is the level at which a charge gains an electron less that at which it loses one. It is given only at sites where every carrier is on or beside the defect, so its mean needn't be the difference of the mean levels. A carrier counts as spread if under about half of it lies in a sphere of 15 atoms' volume. So small a cell can't hold a shallow, hydrogen-like state. A state with no unpaired electron is spin-restricted. Each method has its own state of each charge, which is the lowest that it found, except that one with a spread carrier has to be 0.7 eV lower to count, and one with a carrier trapped elsewhere 0.5 eV. Charges that weren't tried can be lower, as the film itself can trap further carriers. A bond is any contact within 0.45 Å of the covalent radii's sum that no third atom bridges at over 80°. Formation energies have the Fermi level at the method's own valence edge, and exchange atoms with O₂ molecules and N₂ molecules. They leave out what the glass itself gained, where undoing the defect shows a gain. An atom's spin or share is that in its Voronoi cell.", "charges_tried": ["+1", "0", "−1"], "site": "2 of 6", "place_angstrom": [-0.98, 0.41, 3.71], "bonds_of_the_N_that_was_there_in_r2scan": "Hf at 2.00, Hf at 2.14, Hf at 2.32, Hf at 2.55 Å", "the_host_cells_atoms_by_number_of_bonds_in_r2scan": {"Hf": {"5": 5, "6": 8, "7": 7}, "N": {"3": 13, "4": 7}, "O": {"2": 19, "3": 27, "4": 4}, "Si": {"4": 20}}, "structure_before_relaxing_made_from_the_r2scan_host": {"lattice_angstrom": [[11.455, 0.449, -0.121], [0.453, 11.034, -0.232], [-0.119, -0.224, 11.105]], "positions_angstrom": {"Hf1": [3.42, 9.98, 8.93], "Hf2": [8.61, 2.33, 2.65], "Hf3": [7.91, 3.06, 6.14], "Hf4": [0.25, 1.92, 4.17], "Hf5": [-0.2, 7.0, 1.95], "Hf6": [10.84, 3.93, 0.81], "Hf7": [9.55, 0.52, 7.88], "Hf8": [0.76, 9.98, 2.59], "Hf9": [3.11, 8.39, 0.63], "Hf10": [9.37, 10.28, 3.95], "Hf11": [5.69, 11.09, 10.83], "Hf12": [2.98, 0.39, 5.94], "Hf13": [1.41, 6.32, 4.52], "Hf14": [5.5, 1.24, 3.21], "Hf15": [6.29, 0.53, 7.94], "Hf16": [3.27, 5.1, 10.76], "Hf17": [2.29, 0.94, 0.86], "Hf18": [9.76, 4.88, 4.41], "Hf19": [0.36, 7.86, 10.0], "Hf20": [6.05, 4.34, 3.21], "N21": [8.46, 10.96, 8.68], "N22": [3.08, 7.4, 5.21], "N23": [2.16, 9.98, 4.39], "N24": [2.19, 0.65, 9.81], "N25": [6.29, 5.25, 1.44], "N26": [8.78, 5.88, 8.66], "N27": [7.44, 10.06, -0.13], "N28": [10.71, 1.06, 9.57], "N29": [4.09, 0.1, 4.29], "N30": [2.78, 10.25, 1.85], "N31": [2.93, 9.82, 6.92], "N32": [2.13, 4.4, 4.07], "N33": [8.01, 3.86, 4.06], "N34": [10.63, 3.36, 5.56], "N35": [4.58, 7.02, 0.16], "N36": [9.26, 3.08, 7.87], "N37": [7.49, 3.8, 10.07], "N38": [7.73, 6.61, -0.03], "N39": [6.3, 3.1, 7.65], "O40": [0.54, 2.04, 8.01], "O41": [11.2, 4.92, 7.79], "O42": [0.82, 2.33, 11.0], "O43": [6.53, 8.11, 1.75], "O44": [3.91, 3.89, 6.26], "O45": [6.66, 2.59, 2.12], "O46": [4.42, 1.39, 6.95], "O47": [11.1, 9.52, 8.19], "O48": [9.49, 1.88, 0.83], "O49": [5.96, 2.63, 5.14], "O50": [1.79, 2.24, 2.57], "O51": [4.78, 4.09, 9.86], "O52": [4.21, 9.72, 10.9], "O53": [8.69, 5.34, 6.08], "O54": [2.98, 4.32, 1.33], "O55": [10.85, 6.48, 3.82], "O56": [11.58, 5.56, 1.39], "O57": [7.63, 0.85, 3.7], "O58": [8.05, 1.13, 6.52], "O59": [10.55, 3.53, 2.95], "O60": [0.82, 8.05, 5.99], "O61": [8.17, 8.98, 4.8], "O62": [8.71, 8.35, 9.28], "O63": [10.08, 4.25, 10.18], "O64": [1.64, 4.99, 6.46], "O65": [6.53, 10.06, 6.5], "O66": [4.14, 8.42, 3.0], "O67": [2.09, 8.86, 9.95], "O68": [10.26, 7.17, 10.86], "O69": [8.84, 4.33, 1.4], "O70": [5.84, 1.65, 9.82], "O71": [10.96, 9.1, 3.27], "O72": [1.96, 2.2, 5.59], "O73": [1.64, 7.04, 2.75], "O74": [5.02, 5.92, 3.86], "O75": [0.81, 6.73, 8.41], "O76": [0.7, 11.24, 0.86], "O77": [10.0, 7.54, 6.67], "O78": [10.16, 10.33, -0.39], "O79": [4.31, 3.11, 3.25], "O80": [2.22, 4.58, 9.08], "O81": [7.4, 7.52, 6.89], "O82": [6.23, 10.66, 1.88], "O83": [4.2, 1.37, 1.28], "O84": [5.68, 8.14, 5.05], "O85": [5.38, 10.52, 8.83], "O86": [10.32, 10.22, 5.98], "O87": [8.74, 9.53, 2.18], "O88": [1.95, 6.81, -0.15], "O89": [0.68, 8.61, 1.0], "Si90": [4.51, 7.39, 4.28], "Si91": [2.3, 8.82, 5.71], "Si92": [6.16, 6.86, 0.78], "Si93": [6.97, 8.68, 5.82], "Si94": [10.39, 0.79, 0.0], "Si95": [8.6, 9.83, 9.92], "Si96": [8.82, 6.91, 10.03], "Si97": [7.32, 9.5, 1.47], "Si98": [8.88, 4.2, 9.13], "Si99": [0.72, 1.46, 9.56], "Si100": [10.81, 3.46, 7.26], "Si101": [5.08, 2.83, 6.51], "Si102": [8.71, 6.62, 7.13], "Si103": [3.57, 9.97, 3.29], "Si104": [2.44, 3.81, 5.62], "Si105": [7.65, 4.93, 0.45], "Si106": [1.17, 5.21, 8.08], "Si107": [10.91, 8.87, 6.72], "Si108": [6.04, 3.24, 9.4], "Si109": [2.82, 3.57, 2.73], "O110": [-0.98, 0.41, 3.71]}}, "gap_in_hse06_ev": 4.17, "gap_in_r2scan_ev": 3.25, "levels": [{"charges": "+1/0", "above_valence_edge_in_hse06_ev": 3.1, "below_conduction_edge_in_hse06_ev": 1.08, "above_valence_edge_in_r2scan_ev": 2.43, "notes_on_hse06": ["Here a carrier lies mainly on the film's atoms beyond the defect's first neighbours at charge 0, in a trap that the film has anyway or that the defect made."]}, {"charges": "0/−1", "above_valence_edge_in_hse06_ev": 3.44, "below_conduction_edge_in_hse06_ev": 0.73, "above_valence_edge_in_r2scan_ev": 2.7, "notes_on_hse06": ["Here a carrier lies mainly on the film's atoms beyond the defect's first neighbours at charge 0, in a trap that the film has anyway or that the defect made."]}], "vertical_levels": [{"from_charge": "−1", "to_charge": "0", "above_valence_edge_in_hse06_ev": 2.17, "below_conduction_edge_in_hse06_ev": 2.01}], "states_in_hse06": [{"charge": "+1", "unpaired_electrons": 0, "lowest_of_the_charges_tried_at_fermi_levels": "below 3.10 eV", "formation_energy_in_hse06_ev": -5.34, "formation_energy_in_r2scan_ev": -4.57, "correction_included_in_hse06_ev": 0.15, "bonds_of_the_added_O": "Hf at 1.93, Hf at 2.04, Hf at 2.52 Å", "unpaired_electrons_tried_in_either_method": [0], "starts": {"HSE06": 2, "r²SCAN": 8}, "largest_force_ev_per_angstrom": 0.02, "relaxed_positions_of_atoms_that_moved_over_0.15_angstrom": {"Hf2": [8.53, 2.52, 2.61], "Hf3": [7.97, 2.81, 5.91], "Hf4": [0.35, 2.07, 4.12], "Hf8": [0.87, 9.86, 2.6], "Hf10": [9.44, 10.41, 4.15], "Hf14": [5.04, 1.37, 3.05], "N33": [7.94, 4.07, 3.97], "N35": [4.69, 7.14, 0.18], "O40": [0.44, 1.9, 7.96], "O43": [6.75, 8.18, 1.82], "O44": [3.97, 3.87, 6.13], "O45": [6.59, 2.45, 2.26], "O49": [5.94, 2.51, 5.02], "O51": [4.84, 4.18, 9.72], "O52": [4.08, 9.93, 10.94], "O57": [8.51, 1.44, 4.3], "O58": [7.96, 0.95, 6.66], "O61": [8.21, 9.12, 4.92], "O71": [10.74, 9.18, 3.13], "O73": [1.58, 7.18, 2.87], "O78": [10.09, 10.34, -0.25], "O79": [4.18, 3.24, 3.22], "O82": [5.95, 10.72, 1.85], "O83": [4.09, 1.54, 1.2], "O86": [10.46, 10.27, 6.08], "O87": [8.41, 10.3, 2.46], "Si97": [7.21, 9.72, 1.59], "Si109": [2.7, 3.69, 2.65], "O110": [-0.49, 0.35, 3.84]}}, {"charge": "0", "unpaired_electrons": 1, "carriers": "some trapped elsewhere in the film", "lowest_of_the_charges_tried_at_fermi_levels": "above 3.10 eV and below 3.44 eV", "formation_energy_in_hse06_ev": -2.25, "formation_energy_in_r2scan_ev": -2.15, "bonds_of_the_added_O": "Hf at 2.01, Hf at 2.02, Hf at 2.41 Å", "atoms_with_most_spin": [{"atom": "Hf12", "spin": 0.35, "from_the_added_atom_angstrom": 3.9, "bonds": "N at 2.02, N at 2.09, O at 2.12, O at 2.13, N at 2.34 Å"}, {"atom": "Hf4", "spin": 0.31, "from_the_added_atom_angstrom": 2.0, "bonds": "O at 2.01, O at 2.08, N at 2.09, O at 2.16, O at 2.19 Å"}], "other_minima": [{"uncorrected_energy_over_this_in_hse06_ev": 0.13, "unpaired_electrons": 1}], "unpaired_electrons_tried_in_either_method": [1], "starts": {"HSE06": 4, "r²SCAN": 15}, "largest_force_ev_per_angstrom": 0.035, "relaxed_positions_of_atoms_that_moved_over_0.15_angstrom": {"Hf2": [8.56, 2.47, 2.64], "Hf3": [7.96, 2.8, 5.92], "Hf4": [0.44, 1.99, 4.24], "Hf8": [0.86, 9.86, 2.62], "Hf10": [9.48, 10.41, 4.14], "Hf12": [2.73, 0.43, 5.89], "Hf14": [5.04, 1.36, 3.09], "N23": [2.2, 9.77, 4.38], "N33": [7.96, 4.05, 3.99], "N35": [4.7, 7.14, 0.19], "N39": [6.32, 2.98, 7.55], "O40": [0.45, 1.91, 7.99], "O43": [6.77, 8.17, 1.82], "O44": [4.05, 3.97, 6.15], "O45": [6.6, 2.44, 2.28], "O49": [5.93, 2.5, 5.03], "O51": [4.84, 4.18, 9.73], "O52": [4.1, 9.91, 10.93], "O57": [8.45, 1.41, 4.32], "O58": [7.95, 0.95, 6.68], "O61": [8.24, 9.11, 4.91], "O71": [10.75, 9.14, 3.13], "O72": [2.0, 2.41, 5.67], "O73": [1.59, 7.17, 2.84], "O79": [4.2, 3.25, 3.22], "O82": [5.98, 10.72, 1.88], "O83": [4.09, 1.52, 1.22], "O86": [10.46, 10.26, 6.08], "O87": [8.45, 10.28, 2.45], "Si97": [7.23, 9.71, 1.59], "Si104": [2.54, 3.95, 5.61], "Si109": [2.72, 3.72, 2.67], "O110": [-0.58, 0.31, 3.81]}}, {"charge": "−1", "unpaired_electrons": 0, "carriers": "on or beside the defect", "lowest_of_the_charges_tried_at_fermi_levels": "above 3.44 eV", "formation_energy_in_hse06_ev": 1.19, "formation_energy_in_r2scan_ev": 0.56, "correction_included_in_hse06_ev": 0.14, "bonds_of_the_added_O": "Hf at 2.17, Hf at 2.23, Hf at 2.31, Hf at 2.40 Å", "other_minima": [{"uncorrected_energy_over_this_in_hse06_ev": 0.22, "unpaired_electrons": 2, "carriers": "some trapped elsewhere in the film"}, {"uncorrected_energy_over_this_in_hse06_ev": 0.27, "unpaired_electrons": 0}, {"uncorrected_energy_over_this_in_hse06_ev": 0.39, "unpaired_electrons": 2, "carriers": "some trapped elsewhere in the film"}], "unpaired_electrons_tried_in_either_method": [0, 2], "starts": {"HSE06": 4, "r²SCAN": 15}, "largest_force_ev_per_angstrom": 0.027, "relaxed_positions_of_atoms_that_moved_over_0.15_angstrom": {"Hf4": [0.42, 2.06, 4.19], "Hf5": [-0.25, 7.15, 2.03], "Hf8": [0.86, 10.15, 2.83], "Hf12": [2.68, 0.35, 5.74], "Hf15": [6.15, 0.48, 7.99], "N22": [3.16, 7.24, 5.29], "N23": [2.3, 9.66, 4.38], "N39": [6.28, 2.86, 7.64], "O46": [4.3, 1.28, 6.88], "O56": [11.41, 5.68, 1.42], "O58": [8.39, 1.12, 6.27], "O71": [10.99, 9.25, 3.35], "O72": [1.98, 2.35, 5.64], "Si91": [2.41, 8.68, 5.78], "Si101": [5.04, 2.67, 6.48], "O110": [-1.12, 0.52, 3.69]}}]}